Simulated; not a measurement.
{"formula": "Ca2CeO4", "space_group": "Pbam", "property": "spin–orbit splittings at the band edges", "method": {"name": "r²SCAN with spin–orbit coupling", "program": "dft", "known_error": "In our tests on 11 semiconductors with no atom heavier than tellurium, r²SCAN's split-off energies were typically 5% under the measured ones (in Carrier and Wei, arXiv:cond-mat/0403409), while its gaps are usually too narrow, and its spin splittings have had only one test against measurement (Sakano et al., arXiv:1205.3005)."}, "notes": ["The bands, and so the gap, were made self-consistent with spin–orbit coupling, with no atom moved.", "The crystal has an inversion, which with time reversal keeps every level twofold, so no band's spins are split.", "Coordinates of k are in the reciprocal axes of the conventional cell.", "The remaining notes are on the crystal's structure and ground state.", "The gap in r²SCAN is typically 20 to 30% too narrow, by our tests."], "values": {"r²SCAN_gap_without_the_coupling_eV": 2.45, "r²SCAN_gap_with_the_coupling_eV": 2.37, "valence_top_at": "zone-boundary point k = (0, 0, 0.5)", "conduction_bottom_at": "zone-boundary point k = (0.5, 0.5, 0)", "valence_spin_splitting_meV": 0, "valence_spin_splitting_coefficient_α_eV_Å": 0, "conduction_spin_splitting_meV": 0, "conduction_spin_splitting_coefficient_α_eV_Å": 0}, "structure": {"cell": {"a": 5.81, "b": 9.91, "c": 3.518}, "sites": [["Ca", "4g", 0.0602, 0.3217, 0], ["Ce", "2b", 0, 0, 0.5], ["O", "4g", 0.2414, 0.0391, 0], ["O", "4h", 0.1549, 0.7969, 0.5]], "relaxed_in": "r²SCAN", "starting_structure": "a calculated one from the Materials Project"}, "ground_state": {"method": "r²SCAN", "program": "dft", "energy_above_hull_meV_per_atom": 39, "magnetic_order": "none"}, "notes_on_the_results": {"notes": ["Without the coupling, neither edge is a threefold level that lies clear of the other bands, so no split-off energy is given."]}, "run_times": {"this_property": ["r²SCAN+SOC single point with band energies (14 atoms, 48 k-points, with a search for the band edges over many further k-points): 14 s on 16 vCPUs (Intel Xeon)."]}}